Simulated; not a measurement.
{"formula": "Tl2PbV3F12", "space_group": "C2/m", "property": "plasma frequency and Fermi velocity", "method": {"name": "r²SCAN+U (U = 1 eV on V)", "program": "The DFT code and BoltzTraP2 26.3.1", "known_error": "In our tests on 28 metals, its plasma frequencies missed the measured ones by 13% in the median and were mostly too high, most of all in the magnets Fe and FeSn, at 1.7 and 2.6 times the measured."}, "notes": ["These figures depend on the U, and this method can leave a real Mott insulator metallic.", "These are the figures of the magnetic order that is given, and can change much with that order.", "The remaining notes are on the crystal's structure and ground state.", "r²SCAN+U can choose the wrong magnetic order, or give one to a crystal that really has none.", "With a U, an order of the d orbitals can distort a crystal far more than it really does."], "caution": "Some of these results are doubtful; see the notes after them.", "values": {"plasma_frequency_eV": null, "rms_fermi_velocity_1e5_m_per_s": null, "resistivity_times_mean_free_path_1e-16_ohm_m2": null, "spin_polarisation_of_current_percent": null}, "structure": {"cell": {"a": 12.85, "b": 7.484, "c": 7.036, "beta": 122.89}, "sites": [["Tl", "4i", 0.3562, 0, 0.1294], ["Pb", "2a", 0, 0, 0], ["V", "2c", 0, 0, 0.5], ["V", "4f", 0.25, 0.25, 0.5], ["F", "4i", 0.1328, 0, 0.8052], ["F", "4i", 0.3065, 0, 0.5591], ["F", "8j", 0.0754, 0.1808, 0.4097], ["F", "8j", 0.1828, 0.213, 0.1727]], "relaxed_in": "r²SCAN+U (U = 1 eV on V)", "starting_structure": "a calculated one from the Alexandria database"}, "ground_state": {"method": "r²SCAN+U", "program": "dft", "energy_above_hull_meV_per_atom": 7, "magnetic_order": "ferrimagnetic", "kind_of_order_is_decided_in_this_method": false}, "notes_on_the_results": {"notes": ["The sums over the Fermi surface are at 300 K, without spin–orbit coupling. The plasma frequency is Drude's, unscreened. All electrons are taken to have one mean free path λ, which isn't calculated. Correlations that make electrons heavier are left out. The figures below failed a check, so they are only a guide, and aren't given as values.", "The plasma frequency is 1.16 eV along b, 0.08 along c and 0.02 normal to the bc plane, with a root mean square of 0.67. The root-mean-square velocity is 1.36 × 10⁵ m/s.", "The resistivity times λ is 59.5 × 10⁻¹⁶ Ω m² along b, 2700 at 2° from c and 20000 at 2° from the normal to the bc plane, with a harmonic mean of 174. A product of over 999 isn't given as a value, since it is only rough, and the k-mesh's noise can make it far too low.", "The mean plasma frequency is 0.67 eV for the majority spin and 0.03 eV for the minority spin, which add in squares. In these sums the two spins have 0.11 and 0.03 states per eV and atom, with root-mean-square velocities of 1.54 and 0.12 × 10⁵ m/s. With one relaxation time, the current's spin polarisation is 100%, in favour of the majority spin.", "These figures aren't quite converged: between the two densest k-meshes that were used, the lowest, the middle and the highest plasma frequency differ by 0.00, 0.00 and 0.06 eV, and their root mean square by 5%.", "A plasma frequency under 0.2 eV may be mostly the k-mesh's noise.", "These figures fail our check of the slopes at some points, where the interpolated ones are about 10% too shallow.", "The remaining notes are on the crystal's structure and ground state.", "The crystal's relaxation moved far from the starting structure.", "The crystal's relaxation began in space group R-3m with 18 atoms in the primitive cell, and didn't keep that symmetry.", "The magnetic order is undecided, since the lowest states are too close to rank with confidence.", "Against the structure on which the magnetic orders were first compared, the lowest one's relaxation strains the crystal by up to 5.3% and shifts atoms by up to 0.64 Å.", "The ground state's Fermi level lies about 0.3 eV above a gap of about 0.5 eV, with 1 electron between them for every 18 atoms, and about 0.4 eV below a gap of about 1.0 eV, with 2 holes between them for every 18 atoms.", "The crystal comes out as a metal with its U, which suits insulators: a U favours moments, and an order of charges or orbitals that would open a gap can be missed."]}, "run_times": {"this_property": ["r²SCAN+U single point with band energies, 19 runs (18 atoms, 400 k-points, spin-polarised): from 36 s (bands at 88 k-points) to 13 min (bands at 1,567 k-points) on 16 vCPUs (Intel Xeon), summing to 56 min.", "BoltzTraP2, band interpolation and Boltzmann transport, 4 runs (18 atoms, 3 bands): from 2 s (88 irreducible k-points) to 12 s (1,567 irreducible k-points) on 4 vCPUs (AMD EPYC), summing to 20 s.", "BoltzTraP2, band interpolation and Boltzmann transport, 2 runs (18 atoms, 3 bands): 50 s (4,238 irreducible k-points) and 5.8 min (11,664 irreducible k-points) on 32 vCPUs (AMD EPYC).", "Together these used 19 vCPU-hours."]}}